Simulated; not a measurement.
{"formula": "Y2MgZn2", "space_group": "P4/mbm", "property": "relaxed structure and formation energy", "method": {"name": "r²SCAN", "program": "dft", "known_error": "On alloys and other crystals with few anions or none in our tests, it missed measured formation enthalpies by 0.05 eV per atom and volumes by 1.5% on average. Its competing phases and elements may have used any of our builds. Put on one zero, their energies agreed within 0.13 meV per atom in nine of ten, but about one magnetic run in fifty ended in another state."}, "notes": ["A learned potential took the relaxation's first steps, and DFT finished it. No distortion of lower symmetry was looked for, except any that an order of spins or orbitals brings, so the crystal may be unstable against one.", "The hull is built from a list of measured and predicted phases of these elements, in the same method. Most of those were relaxed by a learned potential and then loosely by DFT, which in a few left the potential's cell as it was.", "In our tests the cohesive energies of 22 transition metals missed by 0.4 eV per atom on average, and a compound carries its elements' errors in proportion.", "The states at the Fermi level are averaged over about 0.1 eV.", "The formation energy is relative to hcp Y (ferromagnetic in r²SCAN, unlike the real metal; the moments lower that metal by about 40 meV per Y atom), hcp Mg and hcp Zn.", "Our list of phases has no other structure of this formula, so none was compared."], "structure": {"cell": {"a": 7.694, "c": 3.931}, "sites": [["Y", "4g", 0.1695, 0.6695, 0], ["Mg", "2b", 0, 0, 0.5], ["Zn", "4h", 0.3753, 0.8753, 0.5]], "relaxed_in": "r²SCAN", "before_relaxation": {"source": "a calculated one from the Alexandria database", "space_group": "P4/mbm", "cell": {"a": 7.573, "c": 4.107}, "sites": [["Y", "4g", 0.1692, 0.6692, 0], ["Mg", "2b", 0, 0, 0.5], ["Zn", "4h", 0.3738, 0.8738, 0.5]]}}, "values": {"formation_energy_eV_per_atom": -0.339, "energy_above_hull_meV_per_atom": 5, "cohesive_energy_eV_per_atom": 2.92, "band_gap_eV": 0.0, "states_at_fermi_level_per_eV_per_atom": 0.65, "unenhanced_sommerfeld_coefficient_mJ_per_K2_per_mol_of_atoms": 1.53, "density_g_per_cm3": 4.75, "volume_Å3_per_atom": 23.27, "magnetic_order": "none", "dimensions_of_bonding": 3, "is_polar": false, "nearest_neighbours_Å": {"Zn–Zn": 2.71, "Y–Zn": 2.98, "Mg–Zn": 3.04}, "neighbours": {"Y": "6 Zn (2 at 2.98 and 4 at 3.02 Å), 4 Mg at 3.47 Å and 1 Y at 3.69 Å", "Mg": "4 Zn at 3.04 Å and 8 Y at 3.47 Å", "Zn": "1 Zn at 2.71 Å, 6 Y (2 at 2.98 and 4 at 3.02 Å) and 2 Mg at 3.04 Å"}, "shortest_distances_of_other_pairs_Å": {"Mg–Mg": 3.93}, "lowest_mixture_of_other_formulas": [{"formula": "YMgZn", "space_group": "P-62m", "share_of_atoms": 0.6, "formation_energy_eV_per_atom": -0.317, "structure_is_from": "the Materials Project"}, {"formula": "YZn", "space_group": "Pm-3m", "share_of_atoms": 0.4, "formation_energy_eV_per_atom": -0.385, "structure_is_from": "the Materials Project"}], "energy_above_that_mixture_meV_per_atom": 5}, "notes_on_the_results": {"notes": ["The relaxed crystal is itself among the listed phases, one from Alexandria.", "No lower state came from starting with parallel or opposed spins."]}, "run_times": {"relaxation_and_ground_state": ["The learned potential PET-MAD, first guess at the structure, which DFT may not use (10 atoms): 18 s on 4 vCPUs (AMD EPYC).", "r²SCAN single point, 11 runs (10 atoms): from 5 s (160 k-points, light settings) to 32 s (160 k-points, spin-polarised, light settings) on 4 vCPUs (AMD EPYC), summing to 3.1 min.", "r²SCAN single point, 6 runs (20 atoms, 96 k-points, spin-polarised, light settings): 8 to 16 s each on 16 vCPUs (AMD EPYC), summing to 71 s.", "r²SCAN relaxation (10 atoms, 160 k-points, 6 steps): 24 s on 4 vCPUs (AMD EPYC).", "r²SCAN relaxation (10 atoms, 400 k-points, 5 steps): 12 s on 16 vCPUs (AMD EPYC).", "r²SCAN single point with band energies (10 atoms, 180 k-points, bands at 118 k-points): 8 s on 16 vCPUs (AMD EPYC).", "Together these used 40 vCPU-minutes."]}}